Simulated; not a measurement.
{"formula": "Ca6Ge2O", "space_group": "Fm-3m", "property": "orbital make-up of the electronic states", "method": {"name": "r²SCAN, with Löwdin's projections of the states", "program": "our DFT code", "known_error": "In our tests on 61 crystals, our DFT code and VASP agreed within 0.05 eV on a centre and 1 point on a share nine times in ten, but another choice of orbitals often changes a share by 10 to 60% of itself, and typically moves a centre by 0.1 eV, or by 0.3 for an early metal's d and 0.7 for a metal's p."}, "notes": ["Our DFT code projects the states on free atoms' orbitals, made orthogonal by Löwdin's method, and our own script averages over energy, so counts and shares are approximate.", "A shell's centre is the mean energy of the middle 80% of its filled states, over all its element's atoms, and its marks are the means around their 10% and 90% points. Its count includes its share of the bonds, so a formally empty shell has one too.", "What a shell has below the lowest energy that is counted, as in the 2s bands of N, O and F, is left out, so its count can be short.", "Energies are from the valence-band top, and states are counted down to −12 eV, or −17 for Ge 4s. A shell may have gaps between its marks, so its centre is a mean and needn't be a level. Weight in a distant band can pull a mark far out, and the centre too.", "The shares of the highest filled and the lowest empty state are means over any states that are degenerate with them. Those within 0.3 eV can differ, since a flatter band nearby can outweigh that state.", "The rest of the states lies in shells that aren't named, such as most elements' outer s, or in no orbital, as between the atoms. Most metals' empty p shells aren't projected on, so their neighbours' counts and shares take in part of that weight.", "The empty d shell of Ca is projected on for the shares, and not for the counts.", "The d shell of Ca is wide enough to take in part of the neighbours' states, so its weight in the filled states can be too high."], "values": {"filled_shells": {"Ge 4s": {"electrons_per_atom": 1.7, "centre_eV": -7.53, "lower_mark_eV": -7.8, "upper_mark_eV": -6.0}, "Ge 4p": {"electrons_per_atom": 4.4, "centre_eV": -1.32, "lower_mark_eV": -2.3, "upper_mark_eV": -0.5}, "O 2p": {"electrons_per_atom": 5.4, "centre_eV": -5.24, "lower_mark_eV": -5.3, "upper_mark_eV": -4.9}}, "shares_within_0.3_eV_of_the_valence_band_top_percent": {"Ca 3d": 55, "Ge 4p": 15, "O 2p": 2, "the rest": 28}, "shares_within_0.3_eV_of_the_conduction_band_bottom_percent": {"Ca 3d": 82, "Ge 4p": 6, "the rest": 12}, "shares_of_the_highest_filled_state_percent": {"Ge 4p": 54, "Ca 3d": 30, "the rest": 16}, "shares_of_the_lowest_empty_state_percent": {"Ca 3d": 88, "the rest": 12}}, "structure": {"cell": {"a": 9.562}, "sites": [["Ca", "24e", 0.2461, 0, 0], ["Ge", "8c", 0.25, 0.25, 0.25], ["O", "4a", 0, 0, 0]], "relaxed_in": "r²SCAN", "starting_structure": "a calculated one from the Materials Project"}, "ground_state": {"method": "r²SCAN", "program": "our DFT code", "energy_above_hull_meV_per_atom": 90, "magnetic_order": "none"}, "notes_on_the_results": {"notes": ["The remaining notes are on the crystal's structure and ground state.", "Another structure of this formula, one from Alexandria in space group P2_1/c, lies 25 meV per atom below the crystal.", "At its size, the gap in r²SCAN is typically 20 to 40% too narrow, by our tests, and can be under half the real one."]}, "run_times": {"this_property": ["Our DFT code, r²SCAN single point with density of states, 2 runs (9 atoms, 6×6×6 k-mesh, 10×10×10 k-mesh for the density of states): 9 s each on 16 vCPUs (AMD EPYC).", "Of these, the runs added for the analysis of the shells (methods run: r²SCAN) used 2.4 vCPU-minutes.", "Of these, the runs added for the analysis of the band edges (methods run: r²SCAN) used 2.4 vCPU-minutes.", "A calculation may also rest on runs that weren't added for it."]}}